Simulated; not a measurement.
{"material": "amorphous In₆₈Sn₂₃Si₉ oxide", "nominal_atomic_percent": {"In": 25.56, "O": 62.41, "Si": 3.38, "Sn": 8.65}, "how_its_cells_were_made": "The learned potential PET-MAD-S 1.6 cooled 6 melts of about 102 atoms (starting temperature 3500 to 4200 K) at 76 to 93 K/ps, with its pressure corrected to DFT's, to 45% of their starting temperature, and then to 300 K in a few ps. VASP, in r²SCAN+rVV10 without spin, then relaxed each glass's atoms and volume at 0 K. Springs kept the hot anions from pairing. So fast a quench leaves more disorder than a real glass has, and the composition may really crystallise or unmix.", "cell": "Number 6 of 6. One cell's values scatter about the glass's.", "atoms_in_the_cell": {"In": 26, "O": 63, "Si": 3, "Sn": 9}, "structure": {"method": "A learned potential's quench, last relaxed in r²SCAN+rVV10 by our DFT code.", "cubic_cell_side_angstrom": 10.998, "positions_angstrom": {"In": [[0.25, 6.09, 6.32], [10.05, 2.62, 10.99], [7.26, 2.29, 5.52], [8.08, 5.33, 7.29], [2.55, 3.51, 6.44], [7.45, 7.07, 4.79], [5.59, 0.28, 3.11], [1.85, 1.04, 8.95], [1.35, 4.05, 1.18], [10.21, 6.22, 9.93], [6.53, 2.36, 0.5], [3.17, 9.09, 3.77], [7.47, 10.33, 10.8], [7.93, 4.51, 2.43], [5.75, 7.86, 2.14], [1.59, 8.76, 8.47], [1.55, 7.68, 0.74], [8.8, 0.62, 3.0], [4.5, 6.14, 6.6], [10.47, 3.08, 4.05], [3.1, 0.5, 5.74], [2.1, 5.0, 9.15], [5.21, 1.1, 8.38], [3.32, 0.04, 0.78], [6.96, 7.07, 10.02], [4.66, 5.02, 1.01]], "O": [[1.29, 6.97, 9.75], [6.09, 2.94, 7.83], [3.73, 0.89, 9.97], [9.5, 9.7, 5.76], [7.16, 0.66, 6.96], [10.24, 5.13, 7.98], [6.75, 5.22, 8.92], [4.49, 9.7, 2.08], [10.26, 1.11, 7.18], [5.43, 6.78, 0.33], [1.71, 9.81, 1.08], [2.58, 2.24, 4.7], [10.22, 7.67, 3.22], [3.39, 9.11, 9.35], [10.92, 2.85, 2.02], [3.83, 4.61, 5.1], [8.67, 9.84, 8.74], [0.16, 8.0, 7.26], [5.42, 2.03, 4.64], [0.64, 10.3, 9.41], [10.41, 1.03, 4.33], [6.47, 5.63, 5.93], [0.91, 1.4, 10.95], [1.65, 10.7, 7.09], [9.28, 0.54, 10.63], [9.19, 2.66, 9.01], [0.4, 3.77, 5.79], [2.89, 4.31, 2.62], [9.68, 10.13, 1.89], [5.03, 10.1, 7.49], [10.53, 8.36, 0.21], [4.16, 4.67, 8.24], [2.13, 5.6, 7.12], [1.34, 3.03, 8.26], [8.63, 7.1, 8.7], [1.72, 10.32, 4.51], [0.54, 5.99, 1.71], [3.52, 7.46, 5.15], [5.3, 3.59, 10.37], [8.68, 3.51, 6.37], [6.06, 9.08, 9.74], [6.84, 1.02, 9.74], [7.29, 0.21, 4.4], [8.34, 2.7, 3.62], [0.19, 4.37, 10.42], [7.38, 8.72, 1.03], [2.62, 7.55, 2.49], [3.47, 1.74, 7.36], [1.06, 6.08, 4.33], [4.88, 6.11, 2.9], [9.8, 5.04, 3.5], [9.19, 6.71, 5.98], [7.64, 6.59, 2.75], [6.38, 8.69, 4.04], [5.8, 3.63, 2.18], [8.27, 3.43, 0.72], [4.59, 10.4, 4.85], [7.23, 8.41, 6.59], [4.07, 1.47, 2.17], [2.84, 4.93, 0.05], [7.02, 0.62, 1.57], [5.0, 7.43, 8.08], [8.67, 6.37, 0.33]], "Si": [[5.58, 4.09, 8.83], [10.88, 6.2, 3.19], [4.85, 8.91, 8.66]], "Sn": [[9.14, 8.48, 7.29], [0.11, 10.78, 5.71], [8.62, 0.8, 8.46], [4.11, 3.02, 3.57], [10.41, 3.16, 7.48], [9.09, 7.94, 1.61], [10.96, 10.5, 0.28], [3.1, 6.04, 3.78], [6.42, 9.99, 5.79]]}}, "density": {"method": "The volume that VASP's r²SCAN+rVV10 gave after the learned potential's quench.", "known_error": "It was 4% from the measured density (root mean square) in 45 oxide glasses and dense films.", "g_per_cm3": 6.42}, "thermal_conductivity": {"method": "Calculated by the harmonic theory of Allen and Feldman, in r²SCAN+rVV10 without spin, by our plane-wave PAW DFT code. That relaxed the cell's atoms again at its volume, to 0.003 eV/Å, and found its force constants by perturbation theory, at 500 eV and Γ. They were interpolated to 4×4×4 wavevectors, with the long-ranged forces of the Born charges. A mode's diffusivity sums its couplings to the others by the heat flux, and we gave that sum's delta function a Gaussian's standard deviation of 1.1 meV, which is four spacings of the lower half of the modes. The modes have Bose–Einstein statistics, and the structure is frozen at every temperature. Anharmonicity, the long free paths of sound waves, any electrons' heat and a film's interfaces are left out.", "known_error": "It usually reads low, and it failed its check on films. For about 55 bulk oxide glasses at room temperature, it gave a median 0.8 of the measured value, and 0.65 to 1.1 for eight in ten. About a quarter of those were measured as diffusivities, which we multiplied by our own heat capacities. For 19 oxide and nitride films the median was 0.8 too, but that range was 0.5 to 1.6, and it predicted the changes between one laboratory's films no better than assuming none. In–Zn and In–Ga–Zn oxides read 0.45 to 0.75, and no oxide of Hf or Zr could be checked. Other temperatures are nearly unchecked, and the cold values can be much lower still, as Si₃N₄'s was at 100 K.", "at_300_k_w_per_m_k": 0.74, "along_x_y_and_z_at_300_k_w_per_m_k": [0.732, 0.745, 0.743], "by_temperature_w_per_m_k": {"100 K": 0.42, "150 K": 0.55, "200 K": 0.639, "250 K": 0.699, "300 K": 0.74, "400 K": 0.79, "500 K": 0.817, "600 K": 0.832}}, "dielectric_response": {"method": "Perturbation theory in r²SCAN+rVV10 by our DFT code, on a shifted 2×2×2 mesh, with the ions' part from the harmonic modes at Γ. One soft mode can dominate that part in a cell.", "known_error": "These weren't themselves checked against measurements. In 356 oxide cells both constants were a median 2% above those of a method in VASP, whose static constant erred by about 25% against measured oxides. That one was 1.6 to 1.8 times too high for five of nine films with much La or Zr, and only 0.4 to 0.6 of the four highest measured constants, those of Nb₂O₅, SrTa₂O₆, LaLuO₃ and a bismuth borate.", "electronic_dielectric_constant": 4.19, "static_dielectric_constant": 14.5, "mean_born_charges_e": {"In": 3.28, "O": -2.08, "Si": 3.27, "Sn": 4.0}}, "run_times": ["r²SCAN+rVV10 relaxation, perturbation theory with a field and Allen–Feldman sums in our DFT code (101 atoms): 667 s on 16 vCPUs (AMD EPYC)."]}